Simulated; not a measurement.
{"formula": "RbYS2", "space_group": "R-3m", "property": "point defect", "of": {"defect": "Rb vacancy"}, "method": {"name": "HSE06 supercell at one k-point, with the atoms held where r²SCAN+rVV10 left them after a search in PBEsol, and corrected for its size", "program": "VASP 6.6.1, with our DFT code for the band gap and the permittivities, and pydefect 0.10.1 for the correction", "known_error": "This sort of defect wasn't checked systematically, but donors' levels deeper than 0.1 eV were 0.3 eV from measured ones on average, and anion vacancies' 0.5 eV; it binds localised holes less deeply than our study in r²SCAN, by up to 2 eV in the widest gaps."}, "notes": ["Charges from +1 to −1 were calculated, in a supercell of 48 atoms whose images lie 11.4 Å apart. There, at one mean-value k-point, away from Γ, VASP relaxed eight defect structures with PBEsol, and then, with r²SCAN+rVV10, the best at each charge that the defect held. A relaxation stops, often at its first step in the second functional, once it is predicted to gain under 4 meV more in the first or 8 meV in the second, and that gain is counted. One that runs out of steps may have up to 50 meV left. The size correction (after Kumagai and Oba) uses a static permittivity of 7.2 to 12.4 by axis.", "Only the nearest neighbours are listed, so longer bonds may be left out.", "The remaining notes are on the crystal's structure and ground state.", "The gap in r²SCAN+rVV10 is typically 20 to 30% too narrow, by our tests."], "caution": "Some of these results are doubtful; see the notes after them.", "values": {"host_band_gap_eV": 3.27, "stable_charges": [1, -1], "further_charges_may_be_stable": true, "transition_levels": [{"charges": "+1/-1", "above_valence_band_eV": 0.52, "below_conduction_band_eV": 2.75}]}, "structure": {"cell": {"a": 4.046, "c": 22.828}, "sites": [["Rb", "3a", 0, 0, 0], ["Y", "3b", 0, 0, 0.5], ["S", "6c", 0, 0, 0.2313]], "relaxed_in": "r²SCAN+rVV10", "starting_structure": "a measured one from the Crystallography Open Database"}, "ground_state": {"method": "r²SCAN+rVV10", "program": "our DFT code", "energy_above_hull_meV_per_atom": 0, "magnetic_order": "none"}, "notes_on_the_results": {"notes": ["VASP then ran HSE06 on three of the defect's structures and on the perfect cell, with the atoms held. Those are the states that were stable in r²SCAN or might become so, and the hybrid hasn't tested any other charge. The valence-band top is the perfect cell's highest level, moved by r²SCAN's step from its k-point to the true top, and the gap of 3.3 eV is HSE06's by our DFT code.", "As the Fermi level rises through the gap, the defect's charge goes from +1 to −1. (+1/−1) lies 0.52 eV above the valence-band top and 2.75 eV below the conduction-band bottom. It takes more than one electron at once (negative U), and there the charge 0 lies 0.41 eV higher by a hydrogen-like estimate.", "Counting from the valence-band top, the study from r²SCAN+rVV10's energies, in the same gap, has (+1/0) at 0.34 eV; (0/−1) at 0.41 eV. That study's energy at a charge of 0 isn't plain r²SCAN's, whose self-interaction tends to spread a carrier. The trapped hole's energy is taken from its orbital, as calculated in the same structure without that carrier.", "At a charge of −1, its 6 nearest S (at first 3.30 Å away) move about 0.05 Å outwards. At a charge of +1, one S atom nearby moves 1.1 Å towards the site, and then has 1 S at 2.11 Å, while one other S atom moves 1.1 Å towards the site.", "In HSE06 some of the charge is in a band at a charge of 0, so that state is left out.", "With self-interaction taken out, the study in r²SCAN traps a hole 0.41 eV from the valence-band top, at a charge of 0. Methods can differ by half an eV or more on such a carrier, even on one structure.", "A charge of 0 came out stable in r²SCAN, and here its energy is only an estimate, so the level that skips it may be false.", "HSE06 often makes so wide a gap too narrow, by a few tenths of an eV or, in the widest, by over 2 eV, so levels may lie further from one edge or both than is given, and one just inside the true gap may be missed."]}, "run_times": {"this_property": ["Our DFT code, r²SCAN single point, 2 runs (4 atoms): 4 s (100 k-points) and 6 s (392 k-points) on 4 vCPUs (AMD EPYC).", "Our DFT code, r²SCAN single point with band energies, 2 runs (4 atoms, 100 k-points): 4 s (bands at 8 k-points) and 6 s (bands at 68 k-points) on 4 vCPUs (AMD EPYC).", "Our DFT code, HSE06 single point (4 atoms, 100 k-points): 10 s on 16 vCPUs (AMD EPYC).", "Our DFT code, r²SCAN single point with band energies (4 atoms, 196 k-points, bands at 4 k-points): 5 s on 4 vCPUs (AMD EPYC).", "Our DFT code, r²SCAN DFPT Γ-point phonons, permittivity and Born charges with their ground state (4 atoms, 100 k-points, further k-points of its own for the field's response): 23 s on 4 vCPUs (AMD EPYC).", "pydefect, finite-size charge corrections, 14 runs: 2 to 3 s each on 4 vCPUs (AMD EPYC), summing to 34 s.", "Its runs, timed or not, include those on the perfect crystal, and the semilocal search for the defect's structures."]}}